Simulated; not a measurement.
{"series": "on several surfaces: SnI₄ binds at X–H and loses I as HI", "what_changes": "the surface", "about": "These values are gathered from the members' own records, and the series may have further members that aren't given here. A pair of members is compared in the methods that have both. The methods disagree on it if two put it in opposite orders, each by more than any stated margin, and it's otherwise too close to tell if one is within that margin. Signs are counted likewise. A percentage is null where the mean size is within the margin. Agreement between methods doesn't show that they're right.", "quantities": [{"quantity": "the barrier from the lowest earlier minimum on the surface to the saddle, in eV", "methods_and_checks": ["Plane-wave PAW DFT on slabs in the DFT code, with no zero-point terms. A learned potential proposed the structures, r²SCAN+rVV10 converged them, and any other method is a single point on those. This sort of step missed our check against measurements. Against 4 measured apparent activation energies, of silanes with silica's OH and of water with Al–CH₃, with zero-point terms added, r²SCAN+rVV10 was off by 0.27 eV on average (31% of their mean size), and too low in 2. On the same structures the error was 0.26 eV (30%) in HSE06-D3(BJ), 0.28 eV (33%) in rev-vdW-DF2, 0.48 eV (56%) in RPBE. Of 5 differences over 0.3 eV between those cases, r²SCAN+rVV10 had the right sign in 3, and was off by 0.45 eV (55%) on average. One reference was measured in supercritical CO₂, and one is our slope through two measured rates. No barrier of a metal precursor, or on a nitride, was checked. As a rough test of energies, one molecule's ligand exchanges in r²SCAN+rVV10 released this share of a whole cycle's measured heat, which includes the film's condensation: 72% for Al₂O₃. RPBE has no dispersion term, so can put a state that dispersion binds, as it does a large adsorbed molecule, far too high. The methods' agreement is therefore also counted without it."], "members": [{"member": "hydroxylated bixbyite In₂O₃(111), with 3.4 bridging OH per nm²", "note": "Its own record lists a doubt. Its saddle is very loose, or another motion's.", "r²SCAN+rVV10": 1.58, "HSE06-D3(BJ)": 1.67, "rev-vdW-DF2": 1.34, "RPBE": 1.24}, {"member": "hydroxylated rutile SnO₂(110), with 4.7 terminal OH and 4.7 bridging OH per nm²", "note": "The path rises with no saddle."}, {"member": "hydroxylated wurtzite ZnO(0001), with 5.6 bridging OH per nm²", "note": "Its own record lists a doubt. Its barrier is out of a deeper well, in which a ligand has passed to the surface.", "r²SCAN+rVV10": 2.43, "HSE06-D3(BJ)": 2.55, "rev-vdW-DF2": 2.1, "RPBE": 1.77, "ωB97M-V": 2.47}, {"member": "hydroxylated β-Ga₂O₃(010), with 5.8 terminal OH and 5.8 bridging OH per nm²", "note": "Its own record lists a doubt.", "r²SCAN+rVV10": 0.95, "HSE06-D3(BJ)": 1.0, "rev-vdW-DF2": 0.85, "RPBE": 0.93, "ωB97M-V": 0.93}], "agreement": {"margin": 0.03, "all methods but RPBE": {"on_each_member's_sign": {"agree": 3, "disagree": 0}, "on_each_pair's_order": {"agree": 3, "disagree": 0}}, "all methods": {"on_each_member's_sign": {"agree": 3, "disagree": 0}, "on_each_pair's_order": {"agree": 3, "disagree": 0}}, "HSE06-D3(BJ) against r²SCAN+rVV10": {"on_each_member's_sign": {"agree": 3, "disagree": 0}, "on_each_pair's_order": {"agree": 3, "disagree": 0}, "mean_difference": 0.0867, "mean_absolute_difference_as_percent_of_the_mean_size": 5.2, "mean_absolute_difference_in_changes_between_members_as_percent_of_their_mean_size": 4.7}, "rev-vdW-DF2 against r²SCAN+rVV10": {"on_each_member's_sign": {"agree": 3, "disagree": 0}, "on_each_pair's_order": {"agree": 3, "disagree": 0}, "mean_difference": -0.223, "mean_absolute_difference_as_percent_of_the_mean_size": 13.5, "mean_absolute_difference_in_changes_between_members_as_percent_of_their_mean_size": 15.5}, "ωB97M-V against r²SCAN+rVV10": {"on_each_member's_sign": {"agree": 2, "disagree": 0}, "on_each_pair's_order": {"agree": 1, "disagree": 0}, "mean_difference": 0.01, "mean_absolute_difference_as_percent_of_the_mean_size": 1.8, "mean_absolute_difference_in_changes_between_members_as_percent_of_their_mean_size": 4.1}, "RPBE against r²SCAN+rVV10": {"on_each_member's_sign": {"agree": 3, "disagree": 0}, "on_each_pair's_order": {"agree": 3, "disagree": 0}, "mean_difference": -0.34, "mean_absolute_difference_as_percent_of_the_mean_size": 20.6, "mean_absolute_difference_in_changes_between_members_as_percent_of_their_mean_size": 43.2}}}, {"quantity": "the largest rise on the whole way from the reactants to the products, any desorption included, in eV", "methods_and_checks": ["Plane-wave PAW DFT on slabs in the DFT code, with no zero-point terms. A learned potential proposed the structures, r²SCAN+rVV10 converged them, and any other method is a single point on those. This sort of step missed our check against measurements. Against 4 measured apparent activation energies, of silanes with silica's OH and of water with Al–CH₃, with zero-point terms added, r²SCAN+rVV10 was off by 0.27 eV on average (31% of their mean size), and too low in 2. On the same structures the error was 0.26 eV (30%) in HSE06-D3(BJ), 0.28 eV (33%) in rev-vdW-DF2, 0.48 eV (56%) in RPBE. Of 5 differences over 0.3 eV between those cases, r²SCAN+rVV10 had the right sign in 3, and was off by 0.45 eV (55%) on average. One reference was measured in supercritical CO₂, and one is our slope through two measured rates. No barrier of a metal precursor, or on a nitride, was checked. As a rough test of energies, one molecule's ligand exchanges in r²SCAN+rVV10 released this share of a whole cycle's measured heat, which includes the film's condensation: 72% for Al₂O₃. RPBE has no dispersion term, so can put a state that dispersion binds, as it does a large adsorbed molecule, far too high. The methods' agreement is therefore also counted without it."], "members": [{"member": "hydroxylated bixbyite In₂O₃(111), with 3.4 bridging OH per nm²", "note": "Its own record lists a doubt.", "r²SCAN+rVV10": 1.84, "HSE06-D3(BJ)": 2.04, "rev-vdW-DF2": 1.53, "RPBE": 1.61}, {"member": "hydroxylated rutile SnO₂(110), with 4.7 terminal OH and 4.7 bridging OH per nm²", "note": "No saddle was found. Its own record lists a doubt. Its path starts with one bond already parted, for which no saddle was located.", "r²SCAN+rVV10": 1.13, "HSE06-D3(BJ)": 1.12, "rev-vdW-DF2": 1.16, "RPBE": 1.8}, {"member": "hydroxylated wurtzite ZnO(0001), with 5.6 bridging OH per nm²", "note": "Its own record lists a doubt. Its barrier is out of a deeper well, in which a ligand has passed to the surface.", "r²SCAN+rVV10": 2.44, "HSE06-D3(BJ)": 2.63, "rev-vdW-DF2": 2.15, "RPBE": 1.77, "ωB97M-V": 2.47}, {"member": "hydroxylated β-Ga₂O₃(010), with 5.8 terminal OH and 5.8 bridging OH per nm²", "note": "Its own record lists a doubt.", "r²SCAN+rVV10": 1.37, "HSE06-D3(BJ)": 1.49, "rev-vdW-DF2": 1.17, "RPBE": 1.47, "ωB97M-V": 1.35}], "agreement": {"margin": 0.03, "all methods but RPBE": {"on_each_member's_sign": {"agree": 4, "disagree": 0}, "on_each_pair's_order": {"agree": 5, "disagree": 0, "too_close_to_tell": 1}}, "all methods": {"on_each_member's_sign": {"agree": 4, "disagree": 0}, "on_each_pair's_order": {"agree": 3, "disagree": 2, "too_close_to_tell": 1}}, "HSE06-D3(BJ) against r²SCAN+rVV10": {"on_each_member's_sign": {"agree": 4, "disagree": 0}, "on_each_pair's_order": {"agree": 6, "disagree": 0}, "mean_difference": 0.125, "mean_absolute_difference_as_percent_of_the_mean_size": 7.7, "mean_absolute_difference_in_changes_between_members_as_percent_of_their_mean_size": 15.9}, "rev-vdW-DF2 against r²SCAN+rVV10": {"on_each_member's_sign": {"agree": 4, "disagree": 0}, "on_each_pair's_order": {"agree": 5, "disagree": 0, "too_close_to_tell": 1}, "mean_difference": -0.193, "mean_absolute_difference_as_percent_of_the_mean_size": 12.2, "mean_absolute_difference_in_changes_between_members_as_percent_of_their_mean_size": 25.2}, "ωB97M-V against r²SCAN+rVV10": {"on_each_member's_sign": {"agree": 2, "disagree": 0}, "on_each_pair's_order": {"agree": 1, "disagree": 0}, "mean_difference": 0.005, "mean_absolute_difference_as_percent_of_the_mean_size": 1.3, "mean_absolute_difference_in_changes_between_members_as_percent_of_their_mean_size": 4.7}, "RPBE against r²SCAN+rVV10": {"on_each_member's_sign": {"agree": 4, "disagree": 0}, "on_each_pair's_order": {"agree": 3, "disagree": 2, "too_close_to_tell": 1}, "mean_difference": -0.0325, "mean_absolute_difference_as_percent_of_the_mean_size": 24.6, "mean_absolute_difference_in_changes_between_members_as_percent_of_their_mean_size": 98.9}}}, {"quantity": "the saddle's energy from the gas, in eV", "methods_and_checks": ["Plane-wave PAW DFT on slabs in the DFT code, with no zero-point terms. A learned potential proposed the structures, r²SCAN+rVV10 converged them, and any other method is a single point on those. This sort of step missed our check against measurements. Against 4 measured apparent activation energies, of silanes with silica's OH and of water with Al–CH₃, with zero-point terms added, r²SCAN+rVV10 was off by 0.27 eV on average (31% of their mean size), and too low in 2. On the same structures the error was 0.26 eV (30%) in HSE06-D3(BJ), 0.28 eV (33%) in rev-vdW-DF2, 0.48 eV (56%) in RPBE. Of 5 differences over 0.3 eV between those cases, r²SCAN+rVV10 had the right sign in 3, and was off by 0.45 eV (55%) on average. One reference was measured in supercritical CO₂, and one is our slope through two measured rates. No barrier of a metal precursor, or on a nitride, was checked. As a rough test of energies, one molecule's ligand exchanges in r²SCAN+rVV10 released this share of a whole cycle's measured heat, which includes the film's condensation: 72% for Al₂O₃. RPBE has no dispersion term, so can put a state that dispersion binds, as it does a large adsorbed molecule, far too high. The methods' agreement is therefore also counted without it."], "members": [{"member": "hydroxylated bixbyite In₂O₃(111), with 3.4 bridging OH per nm²", "note": "Its value was withheld."}, {"member": "hydroxylated rutile SnO₂(110), with 4.7 terminal OH and 4.7 bridging OH per nm²", "note": "The path rises with no saddle."}, {"member": "hydroxylated wurtzite ZnO(0001), with 5.6 bridging OH per nm²", "note": "Its own record lists a doubt. Its barrier is out of a deeper well, in which a ligand has passed to the surface.", "r²SCAN+rVV10": -1.09, "HSE06-D3(BJ)": -1.4, "rev-vdW-DF2": -0.82, "RPBE": 0.68, "ωB97M-V": -0.99}, {"member": "hydroxylated β-Ga₂O₃(010), with 5.8 terminal OH and 5.8 bridging OH per nm²", "note": "Its own record lists a doubt.", "r²SCAN+rVV10": -0.58, "HSE06-D3(BJ)": -0.74, "rev-vdW-DF2": -0.24, "RPBE": 1.47, "ωB97M-V": -0.62}], "agreement": {"margin": 0.03, "all methods but RPBE": {"on_each_member's_sign": {"agree": 2, "disagree": 0}, "on_each_pair's_order": {"agree": 1, "disagree": 0}}, "all methods": {"on_each_member's_sign": {"agree": 0, "disagree": 2}, "on_each_pair's_order": {"agree": 1, "disagree": 0}}, "HSE06-D3(BJ) against r²SCAN+rVV10": {"on_each_member's_sign": {"agree": 2, "disagree": 0}, "on_each_pair's_order": {"agree": 1, "disagree": 0}, "mean_difference": -0.235, "mean_absolute_difference_as_percent_of_the_mean_size": 28.1, "mean_absolute_difference_in_changes_between_members_as_percent_of_their_mean_size": 29.4}, "rev-vdW-DF2 against r²SCAN+rVV10": {"on_each_member's_sign": {"agree": 2, "disagree": 0}, "on_each_pair's_order": {"agree": 1, "disagree": 0}, "mean_difference": 0.305, "mean_absolute_difference_as_percent_of_the_mean_size": 36.5, "mean_absolute_difference_in_changes_between_members_as_percent_of_their_mean_size": 13.7}, "ωB97M-V against r²SCAN+rVV10": {"on_each_member's_sign": {"agree": 2, "disagree": 0}, "on_each_pair's_order": {"agree": 1, "disagree": 0}, "mean_difference": 0.03, "mean_absolute_difference_as_percent_of_the_mean_size": 8.4, "mean_absolute_difference_in_changes_between_members_as_percent_of_their_mean_size": 27.5}, "RPBE against r²SCAN+rVV10": {"on_each_member's_sign": {"agree": 0, "disagree": 2}, "on_each_pair's_order": {"agree": 1, "disagree": 0}, "mean_difference": 1.91, "mean_absolute_difference_as_percent_of_the_mean_size": 228.7, "mean_absolute_difference_in_changes_between_members_as_percent_of_their_mean_size": 54.9}}}, {"quantity": "the adsorption energy, in eV", "methods_and_checks": ["Plane-wave PAW DFT on slabs in the DFT code, with no zero-point terms. A learned potential proposed the structures, r²SCAN+rVV10 converged them, and any other method is a single point on those. This sort of step missed our check against measurements. Against 4 measured apparent activation energies, of silanes with silica's OH and of water with Al–CH₃, with zero-point terms added, r²SCAN+rVV10 was off by 0.27 eV on average (31% of their mean size), and too low in 2. On the same structures the error was 0.26 eV (30%) in HSE06-D3(BJ), 0.28 eV (33%) in rev-vdW-DF2, 0.48 eV (56%) in RPBE. Of 5 differences over 0.3 eV between those cases, r²SCAN+rVV10 had the right sign in 3, and was off by 0.45 eV (55%) on average. One reference was measured in supercritical CO₂, and one is our slope through two measured rates. No barrier of a metal precursor, or on a nitride, was checked. As a rough test of energies, one molecule's ligand exchanges in r²SCAN+rVV10 released this share of a whole cycle's measured heat, which includes the film's condensation: 72% for Al₂O₃. RPBE has no dispersion term, so can put a state that dispersion binds, as it does a large adsorbed molecule, far too high. The methods' agreement is therefore also counted without it."], "members": [{"member": "hydroxylated bixbyite In₂O₃(111), with 3.4 bridging OH per nm²", "note": "Its own record lists a doubt. In its adsorbed state a bond of the surface's own has already changed.", "r²SCAN+rVV10": -1.74, "HSE06-D3(BJ)": -2.11, "rev-vdW-DF2": -1.27, "RPBE": 0.37}, {"member": "hydroxylated rutile SnO₂(110), with 4.7 terminal OH and 4.7 bridging OH per nm²", "note": "Its own record lists a doubt. Its path starts with one bond already parted, for which no saddle was located.", "r²SCAN+rVV10": -0.63, "HSE06-D3(BJ)": -0.9, "rev-vdW-DF2": -0.54, "RPBE": 0.33}, {"member": "hydroxylated wurtzite ZnO(0001), with 5.6 bridging OH per nm²", "note": "Its own record lists a doubt. In its adsorbed state a bond of the surface's own has already changed. Its barrier is out of a deeper well, in which a ligand has passed to the surface.", "r²SCAN+rVV10": -3.07, "HSE06-D3(BJ)": -3.41, "rev-vdW-DF2": -2.52, "RPBE": -0.98, "ωB97M-V": -3.02}, {"member": "hydroxylated β-Ga₂O₃(010), with 5.8 terminal OH and 5.8 bridging OH per nm²", "note": "Its own record lists a doubt.", "r²SCAN+rVV10": -1.49, "HSE06-D3(BJ)": -1.67, "rev-vdW-DF2": -1.1, "RPBE": 0.54, "ωB97M-V": -1.48}], "agreement": {"margin": 0.03, "all methods but RPBE": {"on_each_member's_sign": {"agree": 4, "disagree": 0}, "on_each_pair's_order": {"agree": 6, "disagree": 0}}, "all methods": {"on_each_member's_sign": {"agree": 1, "disagree": 3}, "on_each_pair's_order": {"agree": 4, "disagree": 2}}, "HSE06-D3(BJ) against r²SCAN+rVV10": {"on_each_member's_sign": {"agree": 4, "disagree": 0}, "on_each_pair's_order": {"agree": 6, "disagree": 0}, "mean_difference": -0.29, "mean_absolute_difference_as_percent_of_the_mean_size": 16.7, "mean_absolute_difference_in_changes_between_members_as_percent_of_their_mean_size": 8.5}, "rev-vdW-DF2 against r²SCAN+rVV10": {"on_each_member's_sign": {"agree": 4, "disagree": 0}, "on_each_pair's_order": {"agree": 6, "disagree": 0}, "mean_difference": 0.375, "mean_absolute_difference_as_percent_of_the_mean_size": 21.6, "mean_absolute_difference_in_changes_between_members_as_percent_of_their_mean_size": 19.3}, "ωB97M-V against r²SCAN+rVV10": {"on_each_member's_sign": {"agree": 2, "disagree": 0}, "on_each_pair's_order": {"agree": 1, "disagree": 0}, "mean_difference": 0.03, "mean_absolute_difference_as_percent_of_the_mean_size": 1.3, "mean_absolute_difference_in_changes_between_members_as_percent_of_their_mean_size": 2.5}, "RPBE against r²SCAN+rVV10": {"on_each_member's_sign": {"agree": 1, "disagree": 3}, "on_each_pair's_order": {"agree": 4, "disagree": 2}, "mean_difference": 1.8, "mean_absolute_difference_as_percent_of_the_mean_size": 103.8, "mean_absolute_difference_in_changes_between_members_as_percent_of_their_mean_size": 46.4}}}, {"quantity": "the reaction energy, in eV", "methods_and_checks": ["Plane-wave PAW DFT on slabs in the DFT code, with no zero-point terms. A learned potential proposed the structures, r²SCAN+rVV10 converged them, and any other method is a single point on those. This sort of step missed our check against measurements. Against 4 measured apparent activation energies, of silanes with silica's OH and of water with Al–CH₃, with zero-point terms added, r²SCAN+rVV10 was off by 0.27 eV on average (31% of their mean size), and too low in 2. On the same structures the error was 0.26 eV (30%) in HSE06-D3(BJ), 0.28 eV (33%) in rev-vdW-DF2, 0.48 eV (56%) in RPBE. Of 5 differences over 0.3 eV between those cases, r²SCAN+rVV10 had the right sign in 3, and was off by 0.45 eV (55%) on average. One reference was measured in supercritical CO₂, and one is our slope through two measured rates. No barrier of a metal precursor, or on a nitride, was checked. As a rough test of energies, one molecule's ligand exchanges in r²SCAN+rVV10 released this share of a whole cycle's measured heat, which includes the film's condensation: 72% for Al₂O₃. RPBE has no dispersion term, so can put a state that dispersion binds, as it does a large adsorbed molecule, far too high. The methods' agreement is therefore also counted without it."], "members": [{"member": "hydroxylated bixbyite In₂O₃(111), with 3.4 bridging OH per nm²", "note": "Its own record lists a doubt.", "r²SCAN+rVV10": -0.29, "HSE06-D3(BJ)": -0.55, "rev-vdW-DF2": -0.08, "RPBE": 0.86}, {"member": "hydroxylated rutile SnO₂(110), with 4.7 terminal OH and 4.7 bridging OH per nm²", "note": "Its own record lists a doubt.", "r²SCAN+rVV10": 0.32, "HSE06-D3(BJ)": 0.16, "rev-vdW-DF2": 0.47, "RPBE": 1.32}, {"member": "hydroxylated wurtzite ZnO(0001), with 5.6 bridging OH per nm²", "note": "Its own record lists a doubt. Its barrier is out of a deeper well, in which a ligand has passed to the surface.", "r²SCAN+rVV10": -1.48, "HSE06-D3(BJ)": -1.8, "rev-vdW-DF2": -1.21, "RPBE": -0.21, "ωB97M-V": -1.39}, {"member": "hydroxylated β-Ga₂O₃(010), with 5.8 terminal OH and 5.8 bridging OH per nm²", "note": "Its own record lists a doubt. In RPBE another of its products lies lower.", "r²SCAN+rVV10": -0.59, "HSE06-D3(BJ)": -0.68, "rev-vdW-DF2": -0.21, "RPBE": 1.15, "ωB97M-V": -0.66}], "agreement": {"margin": 0.03, "all methods but RPBE": {"on_each_member's_sign": {"agree": 4, "disagree": 0}, "on_each_pair's_order": {"agree": 6, "disagree": 0}}, "all methods": {"on_each_member's_sign": {"agree": 2, "disagree": 2}, "on_each_pair's_order": {"agree": 5, "disagree": 1}}, "HSE06-D3(BJ) against r²SCAN+rVV10": {"on_each_member's_sign": {"agree": 4, "disagree": 0}, "on_each_pair's_order": {"agree": 6, "disagree": 0}, "mean_difference": -0.208, "mean_absolute_difference_as_percent_of_the_mean_size": 31.0, "mean_absolute_difference_in_changes_between_members_as_percent_of_their_mean_size": 13.9}, "rev-vdW-DF2 against r²SCAN+rVV10": {"on_each_member's_sign": {"agree": 4, "disagree": 0}, "on_each_pair's_order": {"agree": 6, "disagree": 0}, "mean_difference": 0.253, "mean_absolute_difference_as_percent_of_the_mean_size": 37.7, "mean_absolute_difference_in_changes_between_members_as_percent_of_their_mean_size": 13.2}, "ωB97M-V against r²SCAN+rVV10": {"on_each_member's_sign": {"agree": 2, "disagree": 0}, "on_each_pair's_order": {"agree": 1, "disagree": 0}, "mean_difference": 0.01, "mean_absolute_difference_as_percent_of_the_mean_size": 7.7, "mean_absolute_difference_in_changes_between_members_as_percent_of_their_mean_size": 18.0}, "RPBE against r²SCAN+rVV10": {"on_each_member's_sign": {"agree": 2, "disagree": 2}, "on_each_pair's_order": {"agree": 5, "disagree": 1}, "mean_difference": 1.29, "mean_absolute_difference_as_percent_of_the_mean_size": 192.5, "mean_absolute_difference_in_changes_between_members_as_percent_of_their_mean_size": 41.1}}}]}